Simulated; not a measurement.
{"formula": "MgZn3F8", "space_group": "Cm", "property": "effective masses", "method": {"name": "r²SCAN without spin–orbit coupling or phonons, as the bare bands' conductivity masses, averaged over each edge's carriers at 300 K", "program": "The DFT code and BoltzTraP2 26.3.1", "known_error": "We have no test on bands as narrow as its holes', whose masses depend strongly on the functional, and whose real carriers often hop as small polarons, while in our tests the electrons' masses of 12 semiconductors were 8% off HSE06's."}, "notes": ["A carrier's mass is the harmonic mean over directions.", "The distance to the next band is the least at one k-point, among the states within 0.1 eV of the edge.", "Values are capped at 50 mₑ. A heavier mass is only rough, and the interpolation's noise can make it far too light.", "Coordinates of k are in the reciprocal axes of the conventional cell.", "The remaining notes are on the crystal's structure and ground state.", "The gap of a halide in r²SCAN is typically 25 to 35% too narrow, by our tests."], "values": {"electron_mass_mₑ": 0.53, "electron_masses_by_direction_mₑ": {"at 6° from a": 0.54, "across that direction": 0.53}, "electron_density_of_states_mass_mₑ": 0.53, "effective_density_of_conduction_states_at_300_K_per_cm3": 9.6e+18, "conduction_bottom_at": "Γ", "distance_to_the_next_conduction_band_eV": 3.04, "hole_mass_mₑ": 4.1, "hole_masses_by_direction_mₑ": {"along c": 2.1, "along b": 4.3, "normal to the bc plane": "over 50"}, "hole_density_of_states_mass_mₑ": 7.5, "effective_density_of_valence_states_at_300_K_per_cm3": 5.1e+20, "valence_top_at": "zone-boundary point k = (0.5, 0.5, −0.5)", "distance_to_the_next_valence_band_eV": 0.18}, "structure": {"cell": {"a": 12.755, "b": 3.901, "c": 6.671, "beta": 106.92}, "sites": [["Mg", "2a", 0, 0, 0], ["Zn", "2a", 0.1008, 0, 0.5893], ["Zn", "2a", 0.2994, 0, 0.0063], ["Zn", "2a", 0.3992, 0, 0.5939], ["F", "2a", 0.0616, 0, 0.2927], ["F", "2a", 0.1359, 0, 0.9172], ["F", "2a", 0.2637, 0, 0.6822], ["F", "2a", 0.3294, 0, 0.3028], ["F", "2a", 0.468, 0, 0.9502], ["F", "2a", 0.5605, 0, 0.5982], ["F", "2a", 0.8415, 0, 0.0003], ["F", "2a", 0.9359, 0, 0.6655]], "relaxed_in": "r²SCAN", "starting_structure": "a calculated one from the Alexandria database"}, "ground_state": {"method": "r²SCAN", "program": "dft", "energy_above_hull_meV_per_atom": 68, "magnetic_order": "none"}, "notes_on_the_results": {"notes": ["Holes, whose edge lies at the zone-boundary point k = (0.5, 0.5, −0.5): 2.07 mₑ along c, 4.27 along b and 170 normal to the bc plane, with a harmonic mean of 4.15. Their density-of-states mass, with all bands and valleys, is 7.46 mₑ. At the edge's own wavevector, the next band lies 0.23 eV lower. Among the states within 0.1 eV of the edge, that vertical distance falls to about 0.18 eV."]}, "run_times": {"this_property": ["r²SCAN single point with band energies, 5 runs (12 atoms, 72 k-points): from 12 s (bands at 320 k-points) to 17 s (bands at 302 k-points) on 16 vCPUs (AMD EPYC), summing to 69 s.", "r²SCAN single point with band energies (12 atoms, 72 k-points, bands at 1 k-point): 9 s on 4 vCPUs (AMD EPYC).", "BoltzTraP2, band interpolation and Boltzmann transport (12 atoms, 3 bands, 509 irreducible k-points): 7 s on 4 vCPUs (AMD EPYC).", "Together these used 19 vCPU-minutes."]}}